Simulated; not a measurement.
{"formula": "PtAuBi4", "space_group": "P2_1/c", "property": "electric field gradients and quadrupole couplings", "method": {"name": "r²SCAN+rVV10", "program": "dft", "known_error": "These runs use's own PAW data, which differ from the ground state's."}, "notes": ["Spin–orbit coupling is left out, which can move the gradients at and beside Pt, Au and Bi. In our tests it moved some heavy elements' by next to nothing, and Bi's in Bi₂Se₃ by over half.", "We haven't compared a gradient at Pt with measurement, so the known error doesn't cover it."], "caution": "Some of these results are doubtful; see the notes after them.", "values": {"sites": {"Pt": {"Vzz_1e21_V_per_m2": -2.62, "asymmetry": 0.58}, "Au": {"Vzz_1e21_V_per_m2": null}, "Bi1": {"Vzz_1e21_V_per_m2": 12.6, "asymmetry": 0.85, "Vzz_axis": "towards a neighbouring Au", "isotope": "209Bi", "quadrupole_coupling_size_MHz": 129, "highest_NQR_line_MHz": 20.1}, "Bi2": {"Vzz_1e21_V_per_m2": 14.0, "asymmetry": 0.73, "Vzz_axis": "at 90° to its shortest bond (to Pt)", "isotope": "209Bi", "quadrupole_coupling_size_MHz": 143, "highest_NQR_line_MHz": 22.8}}}, "structure": {"cell": {"a": 6.836, "b": 6.841, "c": 6.84, "beta": 90.16}, "sites": [["Pt", "2a", 0, 0, 0], ["Au", "2d", 0.5, 0, 0.5], ["Bi", "4e", 0.1206, 0.1322, 0.6334], ["Bi", "4e", 0.3649, 0.6257, 0.6233]], "relaxed_in": "r²SCAN+rVV10", "starting_structure": "a calculated one from the Alexandria database"}, "ground_state": {"method": "r²SCAN+rVV10", "program": "dft", "energy_above_hull_meV_per_atom": 8, "magnetic_order": "none"}, "notes_on_the_results": {"notes": ["The gradients are for atoms at rest. Vzz is the tensor's principal value of largest size. A coupling is the size of eQVzz/h, for the isotope's tabulated quadrupole moment Q (Stone, IAEA, INDC(NDS)-0833, 2021, and for Bi arXiv:2503.19488). A site's number counts its element's sites in the structure's order.", "In 10²¹ V/m², Vzz comes out as −1.36 (asymmetry 0.85) at Au. That isn't given as a value, since it changes much with the k-points.", "At Bi2, a coarser mesh of k-points changes the gradient by 8%.", "By Löwdin's projections in the DFT code, Bi1's p orbital along the axis of Vzz holds 1.07 electrons, and the two across it 1.06 each on average; Bi2's p orbital along the axis of Vzz holds 1.09 electrons, and the two across it 1.06 each on average. These counts move charge from anions to cations, so they compare only between sites with like neighbours, and to about 0.03 electron. In our tests an imbalance of under 0.2 electron followed the gradient poorly.", "The gradient at Pt is what is left of large parts that cancel.", "At Pt, a coarser mesh of k-points may change the gradient by up to a quarter, or by 0.04 × 10²¹ V/m² where it is small.", "Where the asymmetry is near 1, Vzz's sign and axis say little."]}, "run_times": {"this_property": ["r²SCAN+rVV10 single point with electric field gradients (12 atoms, 588 k-points): 49 s on 16 vCPUs (Intel Xeon).", "r²SCAN+rVV10 single point with electric field gradients on a coarser k-mesh as a check (12 atoms, 250 k-points): 44 s on 4 vCPUs (Intel Xeon).", "r²SCAN+rVV10 single point (12 atoms, 250 k-points): 26 s on 16 vCPUs (AMD EPYC).", "Together these used 23 vCPU-minutes."]}}